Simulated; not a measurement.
{"conductor": "Rh (fcc)", "boundary": "Σ37 (743)[-111] symmetric tilt boundary", "disorientation_deg": 50.6, "series": ["The resistance of grain boundaries in Rh (fcc): symmetric tilt about [-111]", "The resistance of the Σ37 (743)[-111] symmetric tilt boundary in cubic conductors"], "method": "Landauer transmission at zero bias between two semi-infinite perfect crystals, from plane-wave PAW DFT in our DFT code, in r²SCAN, PBEsol and LAK (the meta-GGA of Lebeda, Aschebrock and Kümmel), all on one structure. The junction's potential comes from a slab of 218 atoms, with about 15 Å or more of each crystal, k-points that span 38 Å or more, a Gaussian smearing of 0.1 eV and no search for lower electronic states. Each crystal's potential comes from a bulk run of its own. The plane waves fade out smoothly around 450 eV in r²SCAN, 360 eV in PBEsol and 570 eV in LAK. The conductance per area, G, is averaged over the electrons' energies at 300 K, with the atoms at rest, and is summed over 281 inequivalent k-points in r²SCAN, which the program refined. With G₁ and G₂ the perfect crystals' ballistic conductances, the specific resistance is 1/G − (1/G₁ + 1/G₂)/2, a formula that takes the arriving electrons' directions to be randomised. 1 fΩ m² is 10⁻¹⁵ Ω m². In r²SCAN, PBEsol and LAK we left out the program's second self-consistent run, at 300 K and on refined k-points.", "structure_found_by": "The clean boundary is flat, ordered and at 0 K. 672 trials on interatomic potentials, ranked by the learned potential PET-MAD, proposed its forms. r²SCAN relaxed the best in a periodic bicrystal, whose boundaries are about 12 Å apart, and this is the lowest that ended soundly, or the simplest that ties with it. It was then set between two perfect crystals at r²SCAN's lattice, which were held at the offset of that bicrystal's grains, and r²SCAN relaxed the 18 Å between them again, in a slab with about 7 Å or more of each.", "tests": "On 15 ordered grain boundaries in 11 conductors, 25 Å of each crystal in the slab changed the resistance by at most 0.5%. Relaxing a region about 10 Å thicker around each of those boundaries changed its resistance by at most 2%. As a second code, SIESTA with TBtrans repeated 200 of our smaller ordered boundaries in PBEsol, on the same structures and by the same formula. Of those, 95 had a guest, and 183 were drawn at random. It gave no result on 2 more. Our DFT code's whole resistance differed from SIESTA's by a median 1.3%, and by at most 20%.", "lab_check": "This method missed its lab check. As a share of what measured polycrystals show for each boundary crossed, which is itself uncertain by up to twofold, the median resistance of clean coincidence boundaries was about 90% in Al, 20% in Cu and 20% in Ni. Against less certain measurements it was about 50% in Au and 80% in Mo. Aluminium's coherent twin resisted 9 times as much as in its one measurement, in each of two programs. Earlier studies by this method missed too, as real boundaries in bulk metals resisted more than the calculated ones.", "results": {"r²SCAN": {"specific_resistance_fOhm_m2": 0.407, "conductance_per_fOhm_m2": 1.19, "perfect_crystal's_ballistic_conductance_per_fOhm_m2": 2.31, "percent_of_channels_reflected": 48.5, "program's_estimate_of_the_k_sum's_error_in_the_conductance_percent": 0.9}, "PBEsol": {"specific_resistance_fOhm_m2": 0.415, "conductance_per_fOhm_m2": 1.175, "perfect_crystal's_ballistic_conductance_per_fOhm_m2": 2.3, "percent_of_channels_reflected": 48.8, "program's_estimate_of_the_k_sum's_error_in_the_conductance_percent": 0.9}, "LAK": {"specific_resistance_fOhm_m2": 0.394, "conductance_per_fOhm_m2": 1.215, "perfect_crystal's_ballistic_conductance_per_fOhm_m2": 2.33, "percent_of_channels_reflected": 47.9, "program's_estimate_of_the_k_sum's_error_in_the_conductance_percent": 1.0}}, "range_across_methods_as_percent_of_their_mean": 5.3, "resistivity_that_one_such_boundary_across_a_line_every_10_nm_would_add_uOhm_cm": {"r²SCAN": 4.07, "PBEsol": 4.15, "LAK": 3.94}, "copper_calculated_likewise": {"boundary": "Σ5 (210)[001] symmetric tilt boundary", "specific_resistance_fOhm_m2": {"r²SCAN": 0.142, "PBEsol": 0.14, "LAK": 0.146}, "this_boundary's_over_that": {"r²SCAN": 2.9, "PBEsol": 3.0, "LAK": 2.7}}, "the_boundary": {"about": "In r²SCAN, for the clean boundary in the periodic bicrystal. A bond joins atoms within 3.24 Å. An atom is disturbed if its neighbours lie, as a root mean square, over a tenth of the shortest bond from their places in either grain.", "lattice_constants_A": [3.801, 3.801, 3.801], "energy_J_m2": 1.375, "excess_volume_A3_per_A2": 0.26, "repeat's_area_A2": 62.1, "the_boundary's_plane_is": "a glide plane", "disturbed_atoms_per_nm2": 35.4, "net_bonds_missing_per_nm2": 22.5, "shortest_distances_A": {"bicrystal": {"Rh–Rh": 2.48}, "bulk": {"Rh–Rh": 2.69}}}, "its_electrons": {"method": "r²SCAN", "percent_reflected_at_0.15_eV_below_the_Fermi_level_at_it_and_0.15_eV_above": [49, 48, 48], "least_and_most_Bader_charge_e": {"between_the_crystals": {"Rh": [-0.02, 0.02]}, "in_the_lower_crystal": {"Rh": 0.0}}}, "structure": {"repeat_in_the_plane_A": [[6.5829, 0.0, 0.0], [-2.1943, 9.438, 0.0]], "lower_crystal": {"fills_the_heights_below_A": 3.003, "vectors_A": [[6.5829, 0.0, 0.0], [-2.1943, 9.438, 0.0], [0.0, -2.6784, 0.2209]], "atoms_A": [["Rh", 3.84, 6.058, 5.985]]}, "atoms_between_A": [["Rh", -0.553, 3.131, 3.108], ["Rh", 6.03, 0.448, 3.35], ["Rh", 3.839, 7.21, 3.562], ["Rh", 3.838, 4.535, 3.77], ["Rh", 3.835, 1.855, 4.002], ["Rh", 1.641, 8.608, 4.218], ["Rh", 1.648, 5.932, 4.434], ["Rh", 1.642, 3.262, 4.644], ["Rh", 1.639, 0.575, 4.883], ["Rh", -0.552, 7.328, 5.105], ["Rh", -0.547, 4.656, 5.323], ["Rh", 6.029, 1.993, 5.552], ["Rh", 3.83, 8.742, 5.774], ["Rh", 3.843, 6.064, 6.0], ["Rh", 3.837, 3.399, 6.198], ["Rh", 3.829, 0.703, 6.416], ["Rh", 1.639, 7.449, 6.649], ["Rh", 1.651, 4.79, 6.874], ["Rh", 1.64, 2.124, 7.06], ["Rh", -0.56, 8.854, 7.291], ["Rh", -0.539, 6.172, 7.546], ["Rh", -0.538, 3.527, 7.777], ["Rh", 6.022, 0.841, 7.968], ["Rh", 3.836, 7.568, 8.206], ["Rh", 3.864, 4.926, 8.431], ["Rh", 3.842, 2.258, 8.576], ["Rh", 1.646, 8.959, 8.831], ["Rh", 1.666, 6.295, 9.117], ["Rh", 1.648, 3.658, 9.318], ["Rh", 1.629, 0.98, 9.443], ["Rh", -0.561, 7.677, 9.722], ["Rh", -0.522, 5.052, 10.092], ["Rh", -0.532, 2.384, 10.216], ["Rh", 3.871, 9.106, 10.341], ["Rh", 3.883, 6.463, 10.777], ["Rh", 3.834, 3.789, 10.822], ["Rh", 3.8, 1.114, 10.891], ["Rh", 1.504, 7.65, 11.334], ["Rh", 1.679, 5.124, 11.621], ["Rh", 1.697, 2.46, 11.662], ["Rh", -0.47, 9.267, 11.702], ["Rh", 2.821, 9.267, 12.679], ["Rh", 4.989, 2.46, 12.72], ["Rh", 4.97, 5.124, 12.76], ["Rh", -1.788, 7.65, 13.048], ["Rh", 0.509, 1.114, 13.49], ["Rh", 0.543, 3.789, 13.56], ["Rh", 0.591, 6.463, 13.604], ["Rh", 0.579, 9.106, 14.04], ["Rh", 2.76, 2.384, 14.165], ["Rh", 2.769, 5.052, 14.289], ["Rh", 2.73, 7.677, 14.659], ["Rh", 4.92, 0.98, 14.938], ["Rh", 4.94, 3.658, 15.063], ["Rh", 4.957, 6.295, 15.264], ["Rh", -1.646, 8.959, 15.55], ["Rh", 0.55, 2.258, 15.806], ["Rh", 0.572, 4.926, 15.95], ["Rh", 0.544, 7.568, 16.175], ["Rh", 2.731, 0.841, 16.414], ["Rh", 2.754, 3.527, 16.604], ["Rh", 2.752, 6.172, 16.835], ["Rh", 2.732, 8.854, 17.09], ["Rh", 4.932, 2.124, 17.322], ["Rh", 4.942, 4.79, 17.507], ["Rh", -1.653, 7.449, 17.732], ["Rh", 0.538, 0.703, 17.965], ["Rh", 0.546, 3.399, 18.183], ["Rh", 0.552, 6.064, 18.381], ["Rh", 0.539, 8.742, 18.607], ["Rh", 2.737, 1.993, 18.829], ["Rh", 2.745, 4.656, 19.058], ["Rh", 2.74, 7.328, 19.276], ["Rh", 4.93, 0.575, 19.498], ["Rh", 4.933, 3.262, 19.737], ["Rh", 4.939, 5.932, 19.947], ["Rh", -1.65, 8.608, 20.163], ["Rh", 0.543, 1.855, 20.379], ["Rh", 0.547, 4.535, 20.611], ["Rh", 0.548, 7.21, 20.819], ["Rh", 2.739, 0.448, 21.031], ["Rh", 2.738, 3.131, 21.273]], "upper_crystal": {"fills_the_heights_above_A": 21.379, "vectors_A": [[-6.5829, 0.0, 0.0], [2.1943, -9.438, 0.0], [0.0, 2.6784, 0.2209]], "atoms_A": [["Rh", 0.549, 3.38, 18.175]]}}, "run_times": ["r²SCAN relaxation between two leads, in our DFT code (146 atoms): 140 s on 32 vCPUs (AMD EPYC).", "r²SCAN transmission in our DFT code (218 atoms): 2,773 s on 32 vCPUs (AMD EPYC).", "PBEsol transmission in our DFT code (218 atoms): 2,621 s on 32 vCPUs (AMD EPYC).", "LAK transmission in our DFT code (218 atoms): 5,521 s on 32 vCPUs (AMD EPYC)."]}